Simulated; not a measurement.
{"film": "amorphous In–Ga oxide (In:Ga = 1:1)", "defect": "an oxygen vacancy", "method": "Plane-wave PAW DFT in VASP 6.6.1, with the potentials In_d, Ga_d_GW, Zn, O and H, at 450 eV, in a periodic amorphous cell of about 72 metal atoms, made self-consistent at the one k-point (¼, ¼, ¼). Each run begins with a rough one in PBEsol, which in a charged cell gives a BRMIX warning, as it starts from neutral atoms. Every run is a single point at a structure that r²SCAN relaxed in our DFT code, in a cell that a learned potential had quenched. A defect's structure is a minimum from a search about one site. It needn't be the lowest there, nor its charge the stable one. The cell has one defect for about 100 O, and a uniform background cancels any charge. Its O are matched to the perfect film's by the least movement, which also names any vacant site, and a distance from the defect is from the nearest of that site and its H. The O K edge is the absorption of X-rays by one O's 1s electron, in the dipole approximation, as the mean of three polarisations. The cell is made self-consistent, without spin, with a whole 1s electron or half of one taken from that O and from the cell, in the meta-GGA r²SCAN or LAK. With that density held, the empty levels are found at four special k-points. A line's energy is its level, plus the cost in total energy of the whole hole in the same functional, plus one constant for each method, which puts crystalline ZnO's highest peak at 537.6 eV, the median of seven published spectra, which span 1.1 eV. Lines are Gaussians, 1 eV wide at half height, and there are no vibrations or excitations of a second electron. Everything is for 528 to 548 eV. The edge is where the cross-section first reaches 0.25 Mb, the mean energy is weighted by it, and a peak is a maximum that stands out by 3% of the highest. An initial-state shift is the depth of r²SCAN's 1s level with no hole, less the mean in the perfect cell. For that, the levels of the half of the atoms that lie furthest from the defect are aligned with the perfect cell's. The O is the hydroxyl's, or at a vacancy the one within 4 Å whose level the vacancy changes most, up or down. It's compared with the O at the same site of the perfect film. A film's spectrum would be the mean over all its O. In, Ga and Zn count as bonded to O within 2.65, 2.35 and 2.5 Å, and to H within 2.45, 2.2 and 2.25, and H to O within 1.3.", "film's_making": "The film is modelled by 8 cubic, periodic and stoichiometric cells of 180 atoms, with no surface and no hydrogen of their own. A learned potential cooled each from a melt, at 10 K/ps from 1,900 to 700 K, at no pressure. r²SCAN relaxed the cells to zero pressure, though a cube keeps a shear stress of about 1 GPa, and aged them: it put a vacancy (neutral, and +2) or a proton at each O, or a hydride beside each metal atom, relaxed, undid that and relaxed again, and kept any form that was over 0.04 eV lower with no O–O or metal–metal bond. A wider search can still find lower ones. A sputtered or ALD film isn't made so, and its structure may differ.", "known_errors": "At three sites in r²SCAN with a whole hole, a 3×3×3 mesh in place of the four k-points changed the cross-section by 1% on average, and moved the edge and peaks by at most 0.1 eV, though a faint peak can come or go. No larger cell was tried, and no second code has repeated a spectrum.", "lab_check": "Six measured peaks of crystalline β-Ga₂O₃, In₂O₃ and Mg(OH)₂ were compared with our nearest ones. On the scale that we had fixed beforehand, from the highest peaks of ZnO and MgO, r²SCAN's with a whole hole were 1.0 eV off on average, or 30% of the peaks' spacing, which misses our bar of 15%. That matched different peaks of MgO, so after seeing the spectra we set the scale here on ZnO alone. On it the miss is 0.5 eV (15%) with a whole hole in either functional, which is no fresh test. Half a hole does as well on the oxides, but gives no separate first peak in the hydroxide. The heights weren't checked, and we found no measured spectrum of a film like these or of a defect.", "series": "O K edges: oxygen vacancies in amorphous In–Ga oxide (In:Ga = 1:1)", "cell": {"name": "cell 4, site 163", "atoms_with_no_defect": "In36 Ga36 O108", "side_Å": 13.31, "film's_density_g/cm³": 6.02}, "charge": "0", "metals_about_the_vacant_site_in_the_perfect_film": "In3", "atoms_within_4_Å_of_the_defect_or_described_below,_by_their_numbers_in_this_cell,_xyz_in_Å": "the vacant site: 0.00 0.00 0.00; In 4: -0.92 -1.49 0.08; In 2: -0.23 0.97 1.70; In 3: -0.40 1.36 -1.39; O 99: 1.93 0.56 1.53; O 122: -1.49 2.18 0.35; O 123: 0.36 -2.35 -1.37; O 156: 1.26 0.42 -2.48; O 157: -2.88 -0.90 0.65; Ga 58: 1.41 -1.39 -2.53; O 142: -1.33 -0.36 2.94; O 136: -2.40 0.95 -2.02; O 172: -0.48 -2.85 1.57; In 23: 3.13 -1.08 1.34; In 30: -3.50 0.95 -0.02; O 160: 0.76 2.65 2.40; O 72: 2.26 2.92 -0.17; Ga 55: 2.41 2.36 1.55; O 82: 2.42 -2.85 0.73; O 89: -0.20 2.93 -2.70", "O": "atom 99", "is": "the most changed O within 4 Å", "neighbours_(and_how_many_O_each_metal_has)": "Ga at 1.87 Å (4 O), In at 2.04 Å (4 O), In at 2.20 Å (4 O)", "from_the_defect_Å": 2.53, "in_the_perfect_film": "Ga at 1.84 Å (4 O), In at 2.02 Å (4 O), In at 2.25 Å (5 O)", "moved_from_there_Å": 0.36, "initial-state_shift_in_r²SCAN_eV": -0.15, "of_which_the_change_from_the_perfect_film_eV": 0.31, "absorption_in_the_perfect_film": {"cross-section_in_Mb_at_every_0.5_eV_from_528_eV": {"r²SCAN, whole hole": "0.00 0.00 0.00 0.00 0.01 0.03 0.10 0.29 0.64 0.93 0.92 0.72 0.59 0.52 0.58 0.74 0.77 0.73 0.71 0.67 0.61 0.58 0.57 0.53 0.48 0.50 0.50 0.41 0.38 0.39 0.39 0.37 0.38 0.43 0.45 0.43 0.43 0.45 0.47 0.48 0.45", "r²SCAN, half a hole": "0.00 0.00 0.00 0.01 0.02 0.05 0.13 0.28 0.55 0.83 0.87 0.79 0.68 0.62 0.74 0.84 0.83 0.85 0.85 0.78 0.73 0.72 0.71 0.64 0.64 0.68 0.63 0.53 0.48 0.46 0.44 0.42 0.45 0.49 0.49 0.50 0.50 0.52 0.54 0.52 0.49", "LAK, whole hole": "0.00 0.00 0.00 0.00 0.01 0.05 0.13 0.36 0.73 0.96 0.85 0.66 0.56 0.52 0.60 0.72 0.76 0.74 0.71 0.63 0.56 0.53 0.50 0.48 0.47 0.50 0.49 0.40 0.38 0.38 0.36 0.36 0.38 0.43 0.44 0.42 0.43 0.44 0.46 0.46 0.42"}, "peaks_in_eV_(and_Mb)": {"r²SCAN, whole hole": "532.7 (0.97), 535.8 (0.78), 540.7 (0.52), 547.3 (0.48)", "r²SCAN, half a hole": "532.8 (0.88), 536.7 (0.86), 540.5 (0.68), 547.0 (0.54)", "LAK, whole hole": "532.6 (0.97), 535.9 (0.76), 540.7 (0.51), 547.2 (0.47)"}, "edge_eV": {"r²SCAN, whole hole": 531.43, "r²SCAN, half a hole": 531.42, "LAK, whole hole": 531.31}, "mean_energy_eV": {"r²SCAN, whole hole": 538.7, "r²SCAN, half a hole": 538.89, "LAK, whole hole": 538.61}}, "absorption_with_the_defect": {"cross-section_in_Mb_at_every_0.5_eV_from_528_eV": {"r²SCAN, whole hole": "0.00 0.00 0.00 0.00 0.01 0.04 0.15 0.38 0.60 0.71 0.80 0.77 0.73 0.65 0.61 0.69 0.81 0.79 0.70 0.63 0.58 0.56 0.54 0.52 0.50 0.48 0.43 0.37 0.39 0.41 0.37 0.34 0.32 0.34 0.39 0.43 0.48 0.48 0.47 0.49 0.48", "r²SCAN, half a hole": "0.00 0.00 0.00 0.01 0.03 0.11 0.25 0.40 0.52 0.62 0.73 0.83 0.81 0.71 0.73 0.86 0.93 0.92 0.86 0.77 0.72 0.68 0.63 0.62 0.65 0.63 0.53 0.50 0.50 0.48 0.43 0.38 0.37 0.41 0.45 0.50 0.53 0.52 0.53 0.53 0.52", "LAK, whole hole": "0.00 0.00 0.00 0.00 0.01 0.05 0.19 0.44 0.64 0.73 0.80 0.74 0.71 0.61 0.58 0.68 0.81 0.78 0.68 0.59 0.53 0.51 0.49 0.48 0.48 0.45 0.42 0.36 0.39 0.40 0.36 0.32 0.31 0.35 0.39 0.44 0.48 0.48 0.47 0.47 0.46"}, "peaks_in_eV_(and_Mb)": {"r²SCAN, whole hole": "533.1 (0.80), 536.2 (0.82), 542.4 (0.41)", "r²SCAN, half a hole": "533.7 (0.84), 536.1 (0.94), 540.1 (0.65)", "LAK, whole hole": "533.0 (0.80), 536.1 (0.82), 542.3 (0.40)"}, "edge_eV": {"r²SCAN, whole hole": 531.23, "r²SCAN, half a hole": 531.01, "LAK, whole hole": 531.13}, "mean_energy_eV": {"r²SCAN, whole hole": 538.64, "r²SCAN, half a hole": 538.74, "LAK, whole hole": 538.58}}, "change_from_the_perfect_film_eV": {"edge": {"r²SCAN, whole hole": -0.19, "r²SCAN, half a hole": -0.41, "LAK, whole hole": -0.18}, "mean energy": {"r²SCAN, whole hole": -0.06, "r²SCAN, half a hole": -0.15, "LAK, whole hole": -0.04}}, "run_times": ["r²SCAN ground state, with core levels and field gradients, in VASP, 2 runs (179 to 180 atoms): 642 to 800 s each on 16 vCPUs (AMD EPYC, Intel Xeon).", "r²SCAN single point with a core hole, and its absorption at that density, in VASP, 2 runs (179 to 180 atoms): 2,168 to 2,308 s each on 16 vCPUs (Intel Xeon).", "r²SCAN single point with half a core hole, and its absorption at that density, in VASP, 2 runs (179 to 180 atoms): 2,320 to 3,228 s each on 16 vCPUs (AMD EPYC, Intel Xeon).", "LAK single point with a core hole, and its absorption at that density, in VASP, 2 runs (179 to 180 atoms): 2,675 to 3,529 s each on 16 vCPUs (AMD EPYC, Intel Xeon).", "LAK ground state, with core levels and field gradients, in VASP, 2 runs (179 to 180 atoms): 837 to 1,113 s each on 16 vCPUs (AMD EPYC, Intel Xeon)."]}